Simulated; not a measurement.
{"formula": "CaLaPtCu", "space_group": "F-43m", "property": "optical response and colour of a metal", "method": {"name": "r²SCAN", "program": "dft", "known_error": "In our tests on 21 metals, its reflectance near 633 nm missed the measured one by 4 percentage points in the median, but by 19 to 28 in copper, TiN and AuAl₂, and in an earlier test by 38 in VN."}, "notes": ["The spectrum is that of independent particles, without local fields or spin–orbit coupling. The free electrons' damping isn't calculated, but taken as 0.1 eV. The transitions between bands are smeared by 0.1 eV, and their lifetimes, which would smooth peaks and dips, are left out.", "A reflectance is a flat surface's at normal incidence, and the colour is that of its mirror reflection in daylight. They and ε are means over polarisations. The film is free-standing and has that mean ε, and the sunlight is AM1.5G. The sphere is far smaller than the wavelength, and a value for a range is a mean over photon energy.", "r²SCAN puts the filled d bands of Cu too high, so any transitions from them begin too low, in a true metal by some tenths of an eV. r²SCAN misplaces the f levels of La, so the transitions from or to them are unreliable.", "The lowest plasmon is taken as the first energy at which ε₁ rises through zero with an ε₂ under 2, or under 5 if that zero is sharp. The strongest peak of energy loss can lie far higher. Over 8 eV ε₁ often grazes zero, so the plasmon can be many eV wide, and another zero could have counted. Its energy hasn't been tested against measurement."], "values": {"unscreened_plasma_energy_of_free_electrons_eV": 4.69, "lowest_plasmon_eV": 10.34, "interband_onset_eV": null, "reflectance_percent": {"450 nm": 40, "550 nm": 53, "633 nm": 43, "650 nm": 42}, "permittivity_at_633_nm": {"ε1": 4.6, "ε2": 14}, "interband_ε2": {"0.5 eV": 80, "0.75 eV": 34, "1 eV": 15, "1.25 eV": 8.0, "1.5 eV": 6.0, "2 eV": 14, "3 eV": 9.4, "5 eV": 12}, "colour_CIELAB": {"L*": 76, "a*": -11, "b*": 9, "C*": 14}, "sunlight_absorbed_by_an_opaque_piece_percent": 44, "daylight_through_a_10_nm_film_percent": 28, "absorption_of_a_small_sphere_in_water_um2_per_um3": {"400 to 700 nm": 21, "700 to 1350 nm": 11}, "mean_interband_ε2_from_800_to_2500_nm": 24}, "structure": {"cell": {"a": 7.144}, "sites": [["Ca", "4a", 0, 0, 0], ["La", "4b", 0.5, 0.5, 0.5], ["Pt", "4c", 0.25, 0.25, 0.25], ["Cu", "4d", 0.75, 0.75, 0.75]], "relaxed_in": "r²SCAN", "starting_structure": "a calculated one from the Alexandria database"}, "ground_state": {"method": "r²SCAN", "program": "dft", "energy_above_hull_meV_per_atom": 92, "magnetic_order": "none"}, "notes_on_the_results": {"notes": ["The mean ε₁ first rises through zero at 1.57 eV, but with an ε₂ of 6.8 that is too damped to count as a plasmon. The lowest zero that is sharp, or has little loss, is the plasmon at 10.34 eV.", "Up to 8 eV, the mean ε₂ of the transitions between bands has local peaks of 79 at 0.5 eV, 18 at 2.2 eV and 12 at 5.0 eV. It is already over 1 at 0.3 eV, the lowest energy that is looked at, so no onset is given. A clear window, in which it stays under 1 just above the plasmon, is looked for only where the plasmon lies under 5 eV.", "Between 0.5 and 5 eV, a small sphere of it in water absorbs with its most prominent peak at 3.72 eV, where its cross-section for each volume is 55 μm² per μm³ and ε is −0.87 + 6.1i. The sphere's plasmon needs ε₁ near −3.5 and a small ε₂.", "The remaining notes are on the crystal's structure and ground state.", "Another structure of this formula, one from Alexandria in space group Amm2, lies 74 meV per atom below the crystal."]}, "run_times": {"this_property": ["r²SCAN single point with independent-particle optics (4 atoms, 9×9×9 k-mesh, 79 bands, k·p interpolation between the k-points): 47 s on 4 vCPUs (Intel Xeon)."]}}